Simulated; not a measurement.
{"formula": "Mg8Ga", "space_group": "I4/mmm", "property": "surface energy and work function", "of": {"face": "(1 0 0)", "termination": "half a plane of Mg2Ga, with 2 Mg at 1.52 Å beneath it as cut"}, "method": {"name": "r²SCAN on a slab", "program": "dft", "known_error": "In our r²SCAN tests, work functions were 0.2 eV too low on average and up to 0.7 (37 faces of 16 crystals), and five elements' mean surface energies within 21% of measurement; compounds' are untested."}, "notes": ["The surface stress is rough: in our test on one face of a metal, it went from 0.8 to 1.9 N/m with the mesh and the thickness.", "The cut leaves half of one plane on each side, and a face that ends in a whole plane can have very different values.", "The cut breaks 31.4 Mg–Mg (3.03 to 3.23 Å) and 12.1 Mg–Ga (3.07 Å) bonds per nm², for the two new faces together.", "The slab is bare and stoichiometric. A learned potential (PET-OMat) chose its cut and starting positions, from which r²SCAN relaxed it. A reconstruction may have been missed, and no other thickness was tried."], "values": {"surface_energy_J_per_m2": 0.75, "work_function_eV": 3.7, "tensile_surface_stress_averaged_over_directions_N_per_m": 0.7, "outer_atoms_move_out_from_slab_middle_A": {"Mg": -0.06, "Ga": -0.39}}, "structure": {"cell": {"a": 9.378, "c": 4.41}, "sites": [["Mg", "8h", 0.3384, 0.3384, 0], ["Mg", "8i", 0.3279, 0, 0], ["Ga", "2a", 0, 0, 0]], "relaxed_in": "r²SCAN", "starting_structure": "a calculated one from the Alexandria database", "slab": {"atoms": 54, "thickness_A": 14.1, "surface_cell": {"a": 8.82, "b": 9.38, "gamma": 90.0}}}, "ground_state": {"method": "r²SCAN", "program": "dft", "energy_above_hull_meV_per_atom": 35, "magnetic_order": "none"}, "notes_on_the_results": {"notes": ["Another cut of this face gives 0.79 J/m², as the mean of its two sides."]}, "run_times": {"this_property": ["The learned potential PET-OMat, first guess at the structure, which DFT may not use (9 atoms): 8 s on 4 vCPUs (Intel Xeon).", "The learned potential PET-OMat, screening and relaxations of candidate slabs, 3 runs (at most 112 atoms): from 38 s (1 face) to 2.6 min (12 faces) on 16 vCPUs (Intel Xeon), summing to 4.0 min.", "r²SCAN relaxation in a fixed cell, 5 runs (cell with vacuum, 4 steps): from 14 s (18 atoms, 81 k-points) to 32 s (54 atoms, 20 k-points) on 16 vCPUs, summing to 2.1 min.", "r²SCAN single point, 6 runs: from 20 s (45 atoms, 36 k-points, cell with vacuum) to 46 s (54 atoms, 42 k-points, cell with vacuum) on 16 vCPUs, summing to 3.2 min.", "r²SCAN single point, 3 runs (9 atoms): from 86 s (936 k-points) to 3.4 min (1,040 k-points) on 4 vCPUs (Intel Xeon), summing to 7.2 min.", "Together these used 2.9 vCPU-hours.", "These runs were for 5 cuts of its faces together."]}}